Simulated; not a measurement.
{"formula": "Y3Ir", "space_group": "Pnma", "property": "surface energy and work function", "of": {"face": "(1 0 0)", "termination": "2 Y, with Ir at 0.42 Å beneath it as cut"}, "method": {"name": "r²SCAN on a slab", "program": "dft", "known_error": "In our r²SCAN tests, work functions were 0.2 eV too low on average and up to 0.7 (37 faces of 16 crystals), and five elements' mean surface energies within 21% of measurement; compounds' are untested."}, "notes": ["The surface stress is rough: in our test on one face of a metal, it went from 0.8 to 1.9 N/m with the mesh and the thickness.", "The cut breaks 13.3 Y–Y (3.60 to 3.62 Å) and 10.0 Y–Ir (2.74 to 2.94 Å) bonds per nm², for the two new faces together.", "The slab is bare and stoichiometric. A learned potential (PET-OMat) chose its cut and starting positions, from which r²SCAN relaxed it. A reconstruction may have been missed, and no other thickness was tried.", "The values leave out spin–orbit coupling."], "caution": "Some of these results are doubtful; see the notes after them.", "values": {"surface_energy_J_per_m2": 1.15, "work_function_eV": 2.78, "tensile_surface_stress_averaged_over_directions_N_per_m": 1.2, "outer_atoms_move_out_from_slab_middle_A": {"Y": -0.34}}, "structure": {"cell": {"a": 7.242, "b": 9.297, "c": 6.456}, "sites": [["Y", "4c", 0.0388, 0.25, 0.1312], ["Y", "8d", 0.173, 0.0644, 0.6775], ["Ir", "4c", 0.3848, 0.25, 0.9607]], "relaxed_in": "r²SCAN", "starting_structure": "a calculated one from the Materials Project", "slab": {"atoms": 32, "thickness_A": 14.5, "surface_cell": {"a": 6.46, "b": 9.3, "gamma": 90.0}}}, "ground_state": {"method": "r²SCAN", "program": "dft", "energy_above_hull_meV_per_atom": 2, "magnetic_order": "none"}, "notes_on_the_results": {"notes": ["Relaxing moves Ir atoms by up to 1.9 Å, so the values are of a face that has rearranged, and may no longer end as it was cut.", "The remaining notes are on the crystal's structure and ground state.", "Spin–orbit coupling takes the ground state's density of states at the Fermi level from 0.98 to 0.78 per eV per atom. So large a change may come from a sharp peak, and is then unreliable."]}, "run_times": {"this_property": ["The learned potential PET-OMat, first guess at the structure, which DFT may not use (16 atoms): 10 s on 4 vCPUs (AMD EPYC).", "The learned potential PET-OMat, screening and relaxations of candidate slabs, 3 runs (at most 112 atoms): from 55 s (1 face) to 3.8 min (14 faces) on 16 vCPUs (AMD EPYC), summing to 5.8 min.", "r²SCAN relaxation in a fixed cell, 4 runs (32 atoms, cell with vacuum): from 59 s (30 k-points, 5 steps) to 93 s (20 k-points, 5 steps) on 16 vCPUs, summing to 5.3 min.", "r²SCAN single point, 7 runs: from 22 s (16 atoms, 504 k-points) to 1.7 min (32 atoms, 54 k-points, cell with vacuum) on 16 vCPUs (AMD EPYC), summing to 6.4 min.", "Together these used 4.7 vCPU-hours.", "These runs were for 4 cuts of its faces together."]}}